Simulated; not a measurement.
{"formula": "Mg2Ge", "space_group": "Fm-3m", "property": "elastic stiffness", "method": {"name": "r²SCAN, from the stresses under strains of about 1% with the atoms relaxed, at 0 K", "program": "dft", "known_error": "In our tests of r²SCAN on semiconductors and insulators without moments, the bulk modulus was typically 6% from the measured one (167 crystals), and the shear modulus 4%, mostly too high (57)."}, "notes": ["The constants are the independent ones, in Voigt's notation.", "The first three moduli are a polycrystal's, as Hill's means of Reuss's and Voigt's bounds, and they give the sound speeds and the Debye temperature. The hydrostatic bulk modulus is a single crystal's, in the limit of zero pressure. The minimum conductivity is Cahill's estimate of what vibrations alone would carry in the same solid fully disordered, at high temperature, and isn't the crystal's.", "An elastically stable crystal can still have unstable vibrations."], "caution": "The crystal's structure or ground state is in some doubt; see the notes after the results.", "values": {"bulk_modulus_GPa": 55.8, "shear_modulus_GPa": 49.6, "young_modulus_GPa": 115, "poisson_ratio": 0.16, "elastically_stable": true, "elastic_constants_GPa": {"C11": 124, "C12": 21.5, "C44": 48.5}, "density_g_per_cm3": 3.12, "hydrostatic_bulk_modulus_GPa": 55.8, "bulk_modulus_bounds_GPa": [55.8, 55.8], "shear_modulus_bounds_GPa": [49.6, 49.6], "universal_anisotropy_index": 0.01, "bulk_over_shear_modulus": 1.12, "young_moduli_along_x_y_z_GPa": [118, 118, 118], "linear_compressibilities_along_x_y_z_per_TPa": [5.98, 5.98, 5.98], "longitudinal_sound_speed_km_per_s": 6.25, "transverse_sound_speed_km_per_s": 3.99, "mean_sound_speed_km_per_s": 4.38, "debye_temperature_K": 469, "minimum_lattice_thermal_conductivity_W_per_m_K": 1.0}, "measured": ["The measured bulk modulus is 54.6 GPa (quoted by Jin et al., RSC Advances, 2016).", "The measured isotropic shear modulus is 46.9 GPa (quoted by Jin et al., RSC Advances, 2016).", "The measured elastic constants are C₁₁ = 117.9 GPa, C₁₂ = 23 GPa and C₄₄ = 46.5 GPa (quoted by Jin et al., RSC Advances, 2016).", "Crystals usually soften as they warm, so a modulus that is measured at room temperature tends to lie below the true one at 0 K.", "Measured: C11 118 GPa (single crystal, 298 K, adiabatic).", "Measured: C11 117.9 GPa.", "Measured: C12 23 GPa.", "Measured: C44 46.5 GPa.", "Measured: Debye temperature 492 K (single crystal, from elastic constants).", "Measured: Debye temperature 488 K (calorimetric, specific heat).", "Measured: bulk modulus 54.6 GPa (Voigt average from measured stiffnesses).", "Measured: density 3.086 g/cm³.", "Measured: density 3.09 g/cm³ (cubic).", "Measured: shear modulus 46.8 GPa (Voigt average from measured stiffnesses)."], "structure": {"cell": {"a": 6.367}, "sites": [["Mg", "8c", 0.25, 0.25, 0.25], ["Ge", "4a", 0, 0, 0]], "relaxed_in": "r²SCAN", "starting_structure": "a measured one from the Crystallography Open Database"}, "ground_state": {"method": "r²SCAN", "program": "dft", "energy_above_hull_meV_per_atom": 0, "magnetic_order": "none"}, "notes_on_the_results": {"notes": ["The remaining notes are on the crystal's structure and ground state.", "In r²SCAN, a gap as narrow as this crystal's is often half the real one, or less."]}, "run_times": {"this_property": ["r²SCAN relaxation in a fixed cell for the elastic constants, 2 runs (3 atoms, 16×16×16 k-mesh, 3 steps): 21 to 27 s each on 16 vCPUs (Intel Xeon)."]}}